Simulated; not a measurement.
{"property": "how strain changes a point defect's energies", "host": "bcc Ta", "formula": "Ta", "defect": "S on a site of Ta", "symbol": "S_Ta", "method": "Plane-wave PAW DFT, in a supercell of 128 sites with 6×6×6 k-points, Methfessel–Paxton smearing of 0.2 eV and the defect's own symmetry, at 0 K and without vibrations, dispersion or spin–orbit coupling. It started on that site and was rattled and relaxed, and no other site was searched. PBEsol relaxed the atoms to 0.005 eV/Å without strain, and to 0.01 at each strain of the series. r²SCAN and RPBE each moved the atoms again, without strain. Each method has its own lattice and elastic constants, and its cutoff's middle is 390 eV in PBEsol, 450 eV in r²SCAN and 390 eV in RPBE. Each relaxed cell was searched for lower electronic states of that symmetry. A strained one starts from the unstrained structure and magnetic order, so another form may come lower under strain. Dipoles come from the stress less the perfect supercell's, averaged over the defect's own symmetry.", "known_error": "On about 4×4×4 k-points the main method (PBEsol, or RPBE in Fe, Co and Ni) missed 63 measured volumes of solutes and vacancies in elemental metals by just over 25% of their mean size on average, with every clear sign right, which narrowly fails a mark that was set beforehand. It was worst in iron and for both vacancies that were checked, whose contractions came out about twice the measured ones. No compound was checked. The series' departures from straight lines depend on the k-mesh, and are unsure.", "definitions": "Strain and stress are positive in tension. The conventional cell's a lies along x and its b in the plane of x and y, and tensors are listed as xx, yy, zz, yz, xz and xy. The elastic dipole is minus the formation energy's slope in the strain, with the atoms' chemical potentials fixed. The relaxation volume is that energy's slope in the pressure, where 1 Å³ is 6.24 meV/GPa. It's the crystal's change of volume at a fixed number of sites. An atom's listed neighbours are only its nearest, and may leave out bonds that are over about a tenth longer. Under biaxial strain the crystal is a film on the named plane with a free face, and under uniaxial stress a bar along the named direction with free sides, both by linear elasticity. Slopes are for the printed orientation under each equivalent plane or direction. The series takes at each sign the one that lowers the energy most, as if the defect could turn.", "notes": ["The series has no value for the defect at a biaxial strain of -2%, a biaxial strain of -1%, a biaxial strain of +1% and a biaxial strain of +2%, since its run didn't finish."], "host_crystal": {"space_group": "Im-3m", "a_b_c_Å": {"PBEsol": [3.281, 3.281, 3.281], "r²SCAN": [3.304, 3.304, 3.304], "RPBE": [3.339, 3.339, 3.339]}, "volume_per_atom_Å3": {"PBEsol": 17.65, "r²SCAN": 18.04, "RPBE": 18.61}, "bulk_modulus_GPa": {"PBEsol": 206, "r²SCAN": 201, "RPBE": 186}, "elastic_constants_in_PBEsol_GPa": {"C11": 286, "C12": 166, "C44": 77}}, "structure_in_PBEsol": {"point_group_within_0.04_Å": "4mm", "in_words": "One S has 5 Ta at 2.52 to 2.63 Å, and lies 0.71 Å from a site of Ta, which in the perfect crystal has 8 neighbours at a mean 2.84 Å.", "nearest_atoms_Å": ["S 0.00 0.00 0.00", "Ta 1.66 0.94 -1.66", "Ta -1.66 0.94 -1.66", "Ta 1.66 0.94 1.66", "Ta -1.66 0.94 1.66", "Ta 0.00 2.63 0.00"]}, "Bader_charges_and_volumes_in_PBEsol": "S -1.22 e and 17.8 Å³", "elastic_dipole_eV": {"PBEsol": [-2.5, -1.5, -2.5, 0.0, 0.0, 0.0], "r²SCAN": [-2.1, -0.4, -2.1, 0.0, 0.0, 0.0], "RPBE": [-1.1, 0.6, -1.1, 0.0, 0.0, 0.0]}, "relaxation_volume_Å3": {"PBEsol": -1.7, "r²SCAN": -1.2, "RPBE": -0.5}, "slopes_of_the_formation_energy": {"meV_per_%_of_biaxial_strain": {"(1 1 0), (1 -1 0), (0 1 -1), (0 1 1)": {"PBEsol": 24, "r²SCAN": 21, "RPBE": 11}, "(1 0 -1), (1 0 1)": {"PBEsol": 14, "r²SCAN": 3, "RPBE": -6}}, "meV_per_%_of_strain_under_uniaxial_stress": {"[1 0 0], [0 0 1]": {"PBEsol": 10, "r²SCAN": 12, "RPBE": 9}, "[0 1 0]": {"PBEsol": -3, "r²SCAN": -12, "RPBE": -15}}}, "agreement_of_the_methods": "Each of the defect's volumes and slopes has 3 methods. Of the 5 that aren't close to zero, they differ on the sign of 1 (the biaxial slope for the defect on (1 0 -1)), and their range is a median 71% of the largest size.", "series_in_PBEsol": {"hydrostatic_pressure": {"volume_change_%": [-1.5, 0.0, 1.5], "pressure_GPa": [3.18, 0.0, -3.0], "defect": {"change_in_formation_energy_meV": [-42, 0, 22], "mean_distance_from_S_to_its_5_nearest_Ta_Å": [2.564, 2.544, 2.527]}}, "biaxial_strain_on_(1 1 0)_unless_another_is_named": {"strain_%": [-2.0, -1.0, 0.0, 1.0, 2.0], "stress_GPa": [-6.45, -3.11, 0.0, 2.81, 5.25], "volume_change_per_unit_strain": 0.96, "defect": {"change_in_formation_energy_meV": [null, null, 0, null, null], "mean_distance_from_S_to_its_5_nearest_Ta_Å": [null, null, 2.544, null, null]}}, "uniaxial_stress_along_[1 0 0]_unless_another_is_named": {"strain_%": [-1.0, 0.0, 1.0], "stress_GPa": [-1.66, 0.0, 1.61], "volume_change_per_unit_strain": 0.26, "defect": {"direction": ["[1 0 0]", null, "[0 1 0]"], "change_in_formation_energy_meV": [-16, 0, -8], "mean_distance_from_S_to_its_5_nearest_Ta_Å": [2.545, 2.544, 2.533]}}}, "run_times": ["PBEsol relaxation, in the DFT code (128 atoms): 467 s on 32 vCPUs (AMD EPYC).", "PBEsol relaxation and search for lower states of the perfect supercell, in the DFT code (128 atoms): 123 s on 32 vCPUs (AMD EPYC).", "PBEsol relaxation and search for lower states, in the DFT code, in which at least one calculation stopped for want of memory (128 atoms): 776 s on 32 vCPUs (AMD EPYC).", "PBEsol relaxation and search for lower states, in the DFT code (128 atoms): 2,593 s on 32 vCPUs (Intel Xeon).", "PBEsol relaxations and searches for lower states under strain of the perfect supercell, in the DFT code, 5 runs (128 atoms): 315 to 1,616 s each on 32 vCPUs (AMD EPYC, AMD EPYC 9755).", "PBEsol relaxations and searches for lower states under strain, in the DFT code, in which at least one calculation stopped for want of memory, 4 runs (128 atoms): 646 to 4,070 s each on 32 vCPUs (AMD EPYC 9755, Intel Xeon).", "PBEsol relaxations and searches for lower states under strain, in the DFT code, 2 runs (128 atoms): 3,031 to 4,397 s each on 32 vCPUs (AMD EPYC).", "r²SCAN relaxation and search for lower states of the perfect supercell, in the DFT code (128 atoms): 304 s on 32 vCPUs (AMD EPYC).", "r²SCAN relaxation and search for lower states, in the DFT code, in which at least one calculation stopped for want of memory (128 atoms): 1,500 s on 32 vCPUs (AMD EPYC 9755).", "r²SCAN relaxation and search for lower states, in the DFT code (128 atoms): 2,282 s on 32 vCPUs (AMD EPYC).", "RPBE relaxation and search for lower states of the perfect supercell, in the DFT code (128 atoms): 116 s on 32 vCPUs (AMD EPYC).", "RPBE relaxation and search for lower states, in the DFT code, in which at least one calculation stopped for want of memory (128 atoms): 1,042 s on 32 vCPUs (AMD EPYC 9755).", "RPBE relaxation and search for lower states, in the DFT code (128 atoms): 1,779 s on 32 vCPUs (AMD EPYC)."]}